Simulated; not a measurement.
{"material": "amorphous SiO₂/largely crystalline HfO₂ with an oxide layer of 50% W and 50% Zr, at 10.9×10¹⁴ cations/cm²", "family": "thinner and thicker dipole layers between amorphous silica and largely crystalline hafnia", "design": {"dopant": "Zr", "codopant": "W", "share": 50, "cations": 12}, "added_cations_1e14_per_cm2": {"W": 5.44, "Zr": 5.44}, "method": "Learned potentials made this structure. NEP89 quenched the two films, and PET-MAD relaxed them, and then, with every mass set to 25 u, melted the middle of the stack at 5000 K, held it at 3200 K for 4.5 ps, cooled it to 1400 K in 9 ps and then to 100 K, and relaxed it. r²SCAN at 500 eV (PAW, Γ point, dipole correction) then relaxed it for up to 12 steps, towards 0.12 eV/Å. Atoms tagged 0 stayed where the potentials put them, and those tagged 2 moved as one body. The undoped stacks' and crystalline oxides' values were calculated beforehand in the DFT code, with the same PAW files. A threshold shift is the vacuum step of a blank, which is the same stack with a layer of HfO₂, less this stack's. The blank's layer has as many cations as this one. What HSE06 adds to the blank is taken from a blank with eight. No cell was tested for whether bonds still join the silica to the hafnia.", "check_against_measurements": "At this dose the method failed its check. With La, Al and Y, mean shifts from the blank were 0.37 V off, where predicting no shift gives 0.29, though the three came out in the measured order. From the stack with no layer, which wasn't the check's zero, they were 0.20 V off. The measured values were interpolated or scaled from other doses, and the other elements and quantities are unchecked at this one. No measured shift was compared for W. No measured shift was compared for Zr.", "limits": "There is no silicon channel, gate metal or fixed charge, and the layer was put at the interface by hand. The potentials have no explicit long-range electrostatics. PET-MAD's energies favour large dipoles more than r²SCAN's do, so it probably exaggerates differences between layers. The slab's free faces can set its gap. The melt's height is fixed by an assumed volume for each oxide, which the added thickness mostly repeats.", "note": "This is one small glass. Its step scatters from glass to glass by 0.6 to 1.2 V, depending on the layer, so only the mean of many is a prediction. A state's shares are as the DFT code divides it among the atoms, and another division would give other shares.", "zero_of_the_shifts": "The blank only adds HfO₂ to HfO₂, which should shift nothing, yet its vacuum step lies 0.41 ± 0.05 V from that of the stack with no layer, for an unknown cause. So the zero of these shifts is unsure by about that much, and those from the blank were mostly more negative than the measured ones. This layer's mean shift is negative from the blank and positive from the stack with no layer, so the calculation doesn't show which way it moves a threshold.", "threshold_shift_of_all_cells_V": {"mean": -0.16, "standard_error": 0.068, "cells": 128, "mean_from_the_stack_with_no_layer": 0.25}, "r2SCAN": {"vacuum_step_hafnia_less_silica_eV": -1.413, "slab_gap_eV": 3.186, "highest_filled_state_shares": {"Si": 0.0, "O": 0.95, "Hf": 0.05, "Zr": 0.0, "W": 0.0}, "lowest_empty_state_shares": {"Si": 0.01, "O": 0.37, "Hf": 0.05, "Zr": 0.1, "W": 0.48}, "threshold_shift_V": -0.516, "largest_force_left_eV_per_angstrom": 0.072, "dopants": {"W": {"effective_coordination_number": 4.33, "oxygen_bond_angstrom": 1.812, "share_of_its_oxygens_on_Si": 0.07, "share_of_its_oxygens_on_Hf": 0.3}, "Zr": {"effective_coordination_number": 5.46, "oxygen_bond_angstrom": 2.09, "share_of_its_oxygens_on_Si": 0.12, "share_of_its_oxygens_on_Hf": 0.28}}, "Si_O_Si_bridges": 45, "oxygens_on_one_Si": 6, "O_O_bonds": 0}, "structure_from_the_learned_potentials": {"cell_angstrom": [10.5, 10.5, 32.0], "elements": "Si Si O O Si O O Si O Si Si Si O O O O Si Si O O O O Si O O O O O Si O Si O O O O O Si O Si O Si O O O O O O O O O Si O Si Si Si Si O Si O O O O O Si Si O O O O O O Si O Hf O Hf O O O O O O O O O Hf O Hf Hf O O O O O O Hf Hf O Hf Hf O O O O O O Hf Hf O Hf Hf Hf O O Hf O Hf O O Hf O Hf O O Hf Hf O Hf O O O O O O Hf O O O O Hf O Hf O O Zr O Zr O O O O O O O O O O O Zr O O O O O Zr O O O O O Zr W W O O O O O O W W W O Zr W O", "tags": "011000010001101000101101010110100101011010111000000101110001111011010101222121111121211212211212111121122221112122212222222212112221112211221111111111111111111111111111111111111111111111", "positions_angstrom": [[4.136, 7.156, 6.484], [7.238, 10.182, 12.097], [8.232, 3.564, 11.738], [8.192, 3.64, 8.802], [0.783, 10.255, 6.136], [3.46, 0.611, 9.168], [5.888, 6.121, 8.702], [3.842, 6.542, 11.799], [10.328, 5.417, 8.081], [1.398, 2.364, 6.629], [1.23, 7.497, 6.055], [6.57, 7.383, 12.763], [8.093, 9.491, 10.881], [1.045, 3.868, 6.205], [2.55, 2.892, 10.131], [9.166, 0.664, 9.001], [3.33, 0.616, 7.56], [4.938, 7.411, 9.099], [5.175, 6.548, 12.746], [4.761, 0.127, 7.021], [6.137, 0.824, 11.776], [8.304, 4.518, 14.195], [5.347, 4.935, 7.68], [3.459, 1.017, 11.73], [4.253, 4.158, 8.59], [8.787, 1.04, 15.421], [7.31, 9.97, 7.237], [1.05, 6.401, 10.247], [8.647, 7.963, 10.753], [4.71, 5.647, 6.365], [8.878, 3.821, 10.25], [0.608, 2.029, 8.01], [0.932, 1.259, 5.5], [1.095, 0.707, 10.289], [3.703, 7.352, 8.043], [3.611, 5.124, 11.05], [5.804, 9.42, 7.305], [5.045, 2.964, 10.858], [9.2, 3.888, 13.038], [8.168, 1.87, 6.855], [10.484, 1.511, 9.407], [9.794, 10.191, 6.732], [8.372, 0.41, 12.967], [6.418, 9.008, 12.856], [2.682, 4.431, 13.718], [0.265, 6.257, 5.612], [1.03, 7.616, 7.684], [5.348, 8.243, 6.237], [2.071, 10.156, 7.154], [5.714, 8.797, 8.809], [7.937, 3.423, 7.229], [10.124, 2.799, 10.286], [8.584, 0.428, 7.479], [2.614, 1.277, 10.368], [3.871, 3.839, 10.133], [10.407, 6.055, 11.408], [6.418, 3.913, 7.052], [10.377, 4.962, 6.518], [2.784, 7.264, 5.627], [4.276, 7.534, 10.571], [10.458, 4.988, 12.662], [9.311, 5.358, 10.418], [9.922, 2.495, 13.5], [0.256, 6.779, 8.849], [4.879, 1.804, 11.984], [7.348, 7.102, 11.337], [2.973, 2.084, 6.931], [9.404, 7.701, 9.306], [0.846, 8.879, 5.285], [2.607, 6.89, 12.794], [8.918, 4.305, 6.274], [9.466, 1.007, 13.962], [3.628, 0.303, 26.651], [10.248, 7.301, 25.188], [6.114, 2.051, 24.888], [9.199, 5.506, 22.464], [6.112, 5.55, 24.895], [9.876, 7.347, 23.066], [6.805, 1.806, 17.283], [9.644, 1.08, 18.274], [0.219, 5.625, 21.071], [6.69, 9.358, 16.783], [0.862, 9.049, 24.895], [4.244, 1.51, 20.843], [0.86, 5.552, 24.901], [3.358, 8.928, 22.505], [2.244, 8.088, 15.593], [2.335, 2.052, 26.28], [3.223, 5.078, 18.051], [8.876, 3.8, 26.656], [8.837, 2.056, 24.692], [2.567, 6.849, 18.503], [10.132, 4.33, 18.817], [3.59, 2.058, 24.696], [7.159, 5.823, 22.445], [10.247, 3.801, 25.185], [6.305, 0.311, 21.474], [5.096, 5.527, 20.993], [3.358, 1.82, 22.621], [9.018, 2.136, 22.453], [6.112, 9.05, 24.892], [8.302, 4.165, 16.731], [3.962, 1.34, 18.056], [3.588, 9.049, 24.699], [3.626, 3.8, 26.654], [8.834, 5.55, 24.699], [2.334, 5.55, 26.284], [6.172, 7.303, 21.414], [9.982, 0.363, 23.118], [9.193, 9.144, 22.479], [2.334, 9.049, 26.283], [1.055, 3.907, 20.469], [8.876, 0.303, 26.646], [8.875, 7.301, 26.658], [7.583, 9.049, 26.28], [2.62, 5.309, 20.381], [10.251, 0.301, 25.179], [6.435, 3.8, 26.706], [3.585, 5.55, 24.698], [7.585, 2.052, 26.276], [3.625, 7.3, 26.653], [5.0, 0.301, 25.181], [6.437, 0.303, 26.706], [1.185, 3.799, 26.712], [3.495, 5.382, 22.307], [7.583, 5.549, 26.283], [2.358, 7.131, 22.253], [6.418, 4.0, 21.669], [1.188, 0.302, 26.706], [1.185, 7.303, 26.715], [6.435, 7.301, 26.708], [5.94, 0.437, 19.421], [10.11, 3.803, 23.136], [8.47, 0.479, 21.113], [4.997, 3.8, 25.18], [8.837, 9.047, 24.698], [8.41, 3.886, 21.405], [4.825, 7.307, 22.972], [0.863, 2.053, 24.892], [4.998, 7.299, 25.182], [0.392, 2.71, 16.478], [1.547, 7.174, 20.22], [2.336, 3.56, 22.133], [4.823, 3.792, 22.995], [1.959, 1.617, 17.368], [2.535, 8.906, 20.464], [10.286, 0.351, 19.995], [5.506, 4.472, 15.14], [1.647, 10.495, 16.302], [1.741, 0.616, 19.165], [0.234, 10.433, 14.035], [8.533, 9.272, 18.798], [10.456, 7.215, 18.758], [4.868, 3.826, 18.02], [9.808, 7.505, 11.831], [8.247, 6.86, 20.473], [3.051, 5.161, 16.047], [4.703, 2.513, 13.467], [3.677, 10.37, 19.636], [0.325, 5.498, 16.152], [6.428, 3.044, 19.872], [4.119, 9.11, 17.954], [5.37, 6.751, 16.662], [3.197, 2.479, 15.822], [7.177, 5.535, 15.503], [10.389, 8.968, 20.853], [9.81, 9.169, 16.455], [7.251, 6.962, 14.174], [6.94, 2.066, 22.371], [2.327, 0.177, 22.512], [1.823, 6.377, 14.608], [10.048, 4.177, 17.053], [8.725, 7.494, 18.849], [7.211, 8.979, 22.097], [4.916, 0.329, 23.082], [8.002, 6.743, 17.382], [0.203, 7.634, 14.38], [0.094, 2.132, 20.956], [2.041, 3.525, 18.572], [5.605, 2.196, 18.517], [3.902, 3.68, 14.732], [5.607, 8.216, 17.624], [6.203, 7.721, 19.252], [8.316, 0.225, 17.108], [0.684, 9.152, 15.332], [4.87, 9.198, 21.091]]}, "structure_after_r2SCAN": {"cell_angstrom": [10.5, 10.5, 32.0], "elements": "Si Si O O Si O O Si O Si Si Si O O O O Si Si O O O O Si O O O O O Si O Si O O O O O Si O Si O Si O O O O O O O O O Si O Si Si Si Si O Si O O O O O Si Si O O O O O O Si O Hf O Hf O O O O O O O O O Hf O Hf Hf O O O O O O Hf Hf O Hf Hf O O O O O O Hf Hf O Hf Hf Hf O O Hf O Hf O O Hf O Hf O O Hf Hf O Hf O O O O O O Hf O O O O Hf O Hf O O Zr O Zr O O O O O O O O O O O Zr O O O O O Zr O O O O O Zr W W O O O O O O W W W O Zr W O", "tags": "011000010001101000101101010110100101011010111000000101110001111011010101222121111121211212211212111121122221112122212222222212112221112211221111111111111111111111111111111111111111111111", "positions_angstrom": [[4.136, 7.156, 6.484], [7.387, 10.068, 12.155], [8.364, 3.498, 11.753], [8.192, 3.64, 8.802], [0.783, 10.255, 6.136], [3.46, 0.611, 9.168], [5.888, 6.121, 8.702], [4.012, 6.457, 11.8], [10.328, 5.417, 8.081], [1.398, 2.364, 6.629], [1.23, 7.497, 6.055], [6.75, 7.247, 12.794], [8.207, 9.405, 10.915], [1.045, 3.868, 6.205], [2.616, 2.873, 10.209], [9.166, 0.664, 9.001], [3.33, 0.616, 7.56], [4.938, 7.411, 9.099], [5.304, 6.514, 12.801], [4.761, 0.127, 7.021], [6.234, 0.626, 11.76], [8.802, 4.249, 14.242], [5.347, 4.935, 7.68], [3.54, 0.924, 11.714], [4.253, 4.158, 8.59], [9.351, 0.896, 15.331], [7.31, 9.97, 7.237], [1.109, 6.373, 10.201], [8.72, 7.875, 10.775], [4.71, 5.647, 6.365], [8.92, 3.804, 10.232], [0.608, 2.029, 8.01], [0.932, 1.259, 5.5], [1.112, 0.7, 10.304], [3.703, 7.352, 8.043], [3.891, 5.017, 11.085], [5.804, 9.42, 7.305], [5.16, 2.765, 10.712], [9.513, 3.696, 12.931], [8.168, 1.87, 6.855], [10.505, 1.489, 9.4], [9.794, 10.191, 6.732], [8.519, 0.347, 12.983], [6.675, 8.871, 12.991], [3.07, 4.348, 13.69], [0.265, 6.257, 5.612], [1.03, 7.616, 7.684], [5.348, 8.243, 6.237], [2.071, 10.156, 7.154], [5.714, 8.797, 8.809], [7.937, 3.423, 7.229], [10.185, 2.81, 10.238], [8.584, 0.428, 7.479], [2.641, 1.25, 10.397], [3.985, 3.747, 10.129], [10.516, 5.98, 11.375], [6.418, 3.913, 7.052], [10.377, 4.962, 6.518], [2.784, 7.264, 5.627], [4.354, 7.491, 10.594], [10.697, 4.833, 12.523], [9.353, 5.335, 10.417], [10.272, 2.282, 13.24], [0.256, 6.779, 8.849], [5.006, 1.651, 11.89], [7.413, 7.018, 11.308], [2.973, 2.084, 6.931], [9.435, 7.681, 9.312], [0.846, 8.879, 5.285], [2.732, 6.778, 12.715], [8.918, 4.305, 6.274], [9.814, 0.827, 13.793], [4.484, 0.018, 26.42], [11.104, 7.016, 24.956], [6.97, 1.766, 24.656], [9.994, 5.233, 22.277], [6.968, 5.265, 24.664], [10.699, 7.072, 22.844], [7.354, 1.594, 17.025], [10.375, 0.886, 18.053], [0.983, 5.392, 20.88], [7.382, 9.095, 16.591], [1.719, 8.764, 24.664], [5.058, 1.262, 20.585], [1.717, 5.266, 24.67], [4.18, 8.654, 22.301], [2.657, 7.944, 15.435], [3.191, 1.767, 26.048], [3.868, 4.812, 18.016], [9.733, 3.515, 26.425], [9.694, 1.771, 24.461], [3.281, 6.637, 18.381], [10.852, 4.138, 18.66], [4.447, 1.773, 24.464], [7.968, 5.558, 22.212], [11.104, 3.516, 24.953], [7.109, 0.031, 21.222], [5.886, 5.266, 20.756], [4.216, 1.571, 22.402], [9.824, 1.849, 22.234], [6.969, 8.765, 24.661], [8.781, 3.948, 16.778], [4.595, 1.091, 17.9], [4.445, 8.764, 24.468], [4.482, 3.515, 26.423], [9.691, 5.265, 24.468], [3.19, 5.264, 26.053], [6.976, 7.031, 21.197], [10.813, 0.07, 22.884], [9.987, 8.863, 22.276], [3.19, 8.764, 26.052], [1.775, 3.626, 20.343], [9.733, 0.018, 26.415], [9.731, 7.016, 26.426], [8.439, 8.764, 26.049], [3.364, 5.025, 20.194], [11.107, 0.016, 24.948], [7.292, 3.514, 26.474], [4.442, 5.265, 24.466], [8.441, 1.767, 26.045], [4.482, 7.015, 26.421], [5.857, 0.016, 24.95], [7.294, 0.018, 26.474], [2.042, 3.514, 26.48], [4.308, 5.105, 22.087], [8.439, 5.264, 26.051], [3.178, 6.842, 22.072], [7.237, 3.726, 21.406], [2.044, 0.017, 26.474], [2.041, 7.018, 26.484], [7.291, 7.016, 26.477], [6.741, 0.176, 19.161], [10.959, 3.517, 22.884], [9.256, 0.18, 20.934], [5.853, 3.515, 24.949], [9.693, 8.762, 24.466], [9.234, 3.615, 21.192], [5.648, 7.041, 22.752], [1.719, 1.768, 24.661], [5.854, 7.014, 24.95], [0.97, 2.572, 16.332], [2.258, 6.951, 20.07], [3.152, 3.278, 21.94], [5.656, 3.511, 22.754], [2.491, 1.366, 17.196], [3.29, 8.649, 20.332], [10.996, 0.038, 19.739], [5.978, 4.248, 15.035], [2.114, 10.392, 15.971], [2.421, 0.234, 18.932], [0.534, 10.206, 13.754], [9.286, 9.108, 18.675], [11.187, 6.976, 18.519], [5.512, 3.597, 17.892], [9.883, 7.402, 11.847], [9.004, 6.605, 20.218], [3.552, 4.956, 16.015], [4.963, 2.411, 13.338], [4.385, 10.105, 19.448], [0.746, 5.341, 15.994], [7.183, 2.795, 19.627], [4.825, 8.854, 17.806], [5.991, 6.456, 16.6], [3.733, 2.294, 15.76], [7.656, 5.298, 15.475], [11.152, 8.643, 20.619], [10.331, 9.016, 16.312], [7.543, 6.665, 14.076], [7.75, 1.804, 22.115], [3.194, -0.067, 22.304], [2.202, 6.186, 14.582], [10.559, 3.984, 16.927], [9.474, 7.312, 18.63], [8.009, 8.694, 21.875], [5.772, 0.065, 22.848], [8.661, 6.589, 17.194], [0.581, 7.444, 14.272], [0.852, 1.817, 20.717], [2.712, 3.206, 18.497], [6.229, 1.947, 18.337], [4.322, 3.569, 14.682], [6.316, 7.97, 17.471], [6.953, 7.529, 19.085], [8.89, 0.077, 17.007], [1.111, 8.998, 15.095], [5.65, 8.954, 20.863]]}, "run_times": ["melt and quench of 2 cells with the learned potential PET-MAD, 64 runs (186 atoms): 4,592 to 6,851 s each on 4 vCPUs (AMD EPYC).", "r²SCAN relaxation, 128 runs (186 atoms): 148 to 1,033 s each on 16 vCPUs (AMD EPYC, Intel Xeon).", "HSE06 single point, 4 runs (186 atoms): 611 to 1,264 s each on 16 vCPUs (AMD EPYC, Intel Xeon)."]}